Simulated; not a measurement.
{"formula": "NiRhPt", "space_group": "I4mm", "property": "orbital make-up of the electronic states", "method": {"name": "r²SCAN, with Löwdin's projections of the states", "program": "our DFT code", "known_error": "In our tests on 61 crystals, our DFT code and VASP agreed within 0.05 eV on a centre and 1 point on a share nine times in ten, but another choice of orbitals often changes a share by 10 to 60% of itself, and typically moves a centre by 0.1 eV, or by 0.3 for an early metal's d and 0.7 for a metal's p."}, "notes": ["Our DFT code projects the states on free atoms' orbitals, made orthogonal by Löwdin's method, and our own script averages over energy, so counts and shares are approximate.", "A shell's centre is the mean energy of the middle 80% of its filled states, over all its element's atoms, and its marks are the means around their 10% and 90% points. Its count includes its share of the bonds, so a formally empty shell has one too.", "Energies are from the Fermi level, and states are counted down to −12 eV. A shell may have gaps between its marks, so its centre is a mean and needn't be a level. Weight in a distant band can pull a mark far out, and the centre too.", "Densities of states are of both spins, and are converged to about 5%, except beside narrow peaks and in dips. Those at the Fermi level are averaged over about 0.1 eV, so beside a steep edge they take in its tail.", "The rest of the states lies in shells that aren't named, such as most elements' outer s, or in no orbital, as between the atoms. Most metals' empty p shells aren't projected on, so their neighbours' counts and shares take in part of that weight.", "These states are calculated without spin–orbit coupling, which would split Pt 5d.", "The remaining notes are on the crystal's structure and ground state.", "The magnetic orders were compared without spin–orbit coupling, which is strong on Rh, and can change which is lowest.", "r²SCAN can give a metal moments that are too large, or that the real one lacks, and can choose the wrong order."], "structure": {"cell": {"a": 2.691, "c": 11.129}, "sites": [["Ni", "2a", 0, 0, 0], ["Rh", "2a", 0, 0, 0.3458], ["Pt", "2a", 0, 0, 0.6642]], "relaxed_in": "r²SCAN", "starting_structure": "a calculated one from the Alexandria database"}, "values": {"filled_shells": {"Ni 3d": {"electrons_per_atom": 8.7, "centre_eV": -2.26, "lower_mark_eV": -4.4, "upper_mark_eV": -0.6}, "Rh 4d": {"electrons_per_atom": 8.2, "centre_eV": -2.86, "lower_mark_eV": -5.4, "upper_mark_eV": -0.6}, "Pt 5d": {"electrons_per_atom": 9.0, "centre_eV": -3.58, "lower_mark_eV": -6.0, "upper_mark_eV": -0.8}}, "states_at_the_fermi_level_per_eV_per_atom": 0.96, "mean_states_per_eV_per_atom_in_ranges_from_the_fermi_level": {"−1.5 to 0 eV": 1.57, "−0.3 to 0 eV": 1.06, "0 to 0.3 eV": 0.95, "0 to 1.5 eV": 0.75}, "shares_at_the_fermi_level_percent": {"Ni 3d": 41, "Rh 4d": 32, "Pt 5d": 19, "the rest": 8}, "states_at_the_fermi_level_per_eV_per_atom_of_its_element": {"Ni 3d": 1.19, "Rh 4d": 0.92, "Pt 5d": 0.54}}, "ground_state": {"method": "r²SCAN", "program": "our DFT code", "energy_above_hull_meV_per_atom": 38, "magnetic_order": "ferromagnetic"}, "notes_on_the_results": {"notes": ["Within 1.5 eV of the Fermi level the density of states, per eV and atom and averaged over about 0.1 eV, is highest (1.93) at −1.10 eV. Within 1.5 eV of the Fermi level it is lowest (0.28) at the upper end of that range."]}, "run_times": {"this_property": ["Our DFT code, r²SCAN single point with density of states (3 atoms, 14×14×14 k-mesh, 25×25×25 k-mesh for the density of states, spin-polarised): 24 s on 16 vCPUs (AMD EPYC)."]}}